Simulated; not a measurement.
{"formula": "ZrPdCu", "space_group": "I4mm", "property": "Bader charges", "method": {"name": "r²SCAN, with Bader's analysis of the density", "program": "our DFT code", "known_error": "In our tests on over 100 crystals, our DFT code's and VASP's mean charges of an element differed by 0.01 e in the median, and by about 0.3 e at most, in perchlorates, where our DFT code's match a calculation with all the electrons."}, "notes": ["A Bader charge is not an oxidation state: in a salt it's usually smaller, and in an alloy it also counts how the atoms share the space.", "Our own script averages the atoms' charges, and gives any maximum of the density on a bond between two like atoms of a non-metal or metalloid to those atoms.", "Electrons between the atoms, as in an electride, count as an atom's unless the density has a maximum there."], "structure": {"cell": {"a": 3.416, "c": 8.382}, "sites": [["Zr", "2a", 0, 0, 0], ["Pd", "2a", 0, 0, 0.3325], ["Cu", "2a", 0, 0, 0.6681]], "relaxed_in": "r²SCAN", "starting_structure": "a calculated one from the Open Quantum Materials Database"}, "values": {"mean_charges_e": {"Zr": 1.65, "Pd": -1.1, "Cu": -0.55}, "mean_basin_volumes_Å3": {"Zr": 13.4, "Pd": 20.0, "Cu": 15.5}}, "ground_state": {"method": "r²SCAN", "program": "our DFT code", "energy_above_hull_meV_per_atom": 5, "magnetic_order": "none"}, "run_times": {"this_property": ["Our DFT code, r²SCAN single point with Bader charges (3 atoms, 4,608 k-points): 24 s on 4 vCPUs (AMD EPYC)."]}}